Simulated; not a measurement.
{"material": "amorphous Ta₇₅Al₂₅ oxide", "nominal_atomic_percent": {"Al": 7.69, "O": 69.23, "Ta": 23.08}, "how_its_cells_were_made": "The learned potential PET-MAD-S 1.6 cooled 6 melts of about 104 atoms (starting temperature 4000 to 4400 K) at 88 to 97 K/ps, with its pressure corrected to DFT's, to 45% of their starting temperature, and then to 300 K in a few ps. VASP, in r²SCAN+rVV10 without spin, then relaxed each glass's atoms and volume at 0 K. Springs kept the hot anions from pairing. So fast a quench leaves more disorder than a real glass has, and the composition may really crystallise or unmix.", "cell": "Number 1 of 6. One cell's values scatter about the glass's.", "atoms_in_the_cell": {"Al": 8, "O": 72, "Ta": 24}, "structure": {"method": "A learned potential's quench, last relaxed in r²SCAN+rVV10 by our DFT code.", "cubic_cell_side_angstrom": 10.835, "positions_angstrom": {"Al": [[2.84, 3.43, 6.08], [5.63, 2.45, 2.32], [7.38, 6.79, 0.46], [9.56, 8.09, 5.03], [4.14, 8.72, 7.44], [3.28, 7.33, 1.24], [4.37, 7.98, 3.97], [8.27, 0.48, 8.34]], "O": [[7.79, 10.45, 2.55], [0.92, 6.9, 8.54], [1.57, 2.24, 2.36], [3.23, 1.89, 5.08], [2.03, 6.3, 2.04], [9.49, 8.79, 8.64], [10.4, 5.78, 6.58], [6.03, 3.79, 7.14], [8.45, 3.88, 6.93], [1.31, 2.22, 6.89], [5.85, 3.12, 9.46], [5.3, 9.44, 3.83], [7.19, 5.97, 7.56], [0.13, 8.17, 2.82], [8.9, 6.49, 1.46], [1.84, 6.01, 4.75], [0.46, 8.11, 5.51], [6.65, 5.14, 5.33], [0.28, 3.89, 8.68], [5.08, 6.86, 5.06], [10.17, 7.35, 10.51], [10.75, 5.26, 2.8], [6.71, 8.05, 1.57], [1.1, 10.72, 5.48], [4.76, 0.64, 9.08], [4.65, 5.39, 8.51], [3.14, 7.36, 6.87], [1.6, 7.93, 0.34], [6.94, 1.95, 1.3], [1.22, 9.46, 8.01], [1.54, 3.48, 4.7], [8.5, 7.67, 6.39], [8.64, 4.1, 4.54], [4.19, 4.62, 5.62], [5.18, 0.87, 2.98], [6.8, 5.39, 2.68], [1.92, 0.9, 8.85], [2.09, 4.77, 7.1], [7.23, 9.98, 7.87], [6.66, 5.29, 10.44], [5.68, 7.83, 7.42], [4.04, 6.22, 0.14], [9.77, 1.21, 1.67], [3.05, 3.67, 9.96], [8.98, 6.59, 4.29], [8.4, 0.62, 10.07], [0.7, 2.24, 10.55], [7.32, 1.83, 7.67], [3.76, 9.06, 9.13], [2.72, 0.41, 0.56], [5.98, 3.28, 3.89], [2.7, 8.3, 3.89], [0.42, 5.18, 0.28], [3.58, 4.4, 3.15], [7.94, 1.48, 4.61], [4.92, 3.6, 1.2], [4.08, 8.96, 1.18], [0.49, 10.77, 2.9], [0.23, 10.26, 10.71], [2.75, 10.79, 3.75], [3.61, 2.71, 7.61], [4.11, 10.0, 6.2], [5.58, 1.51, 5.92], [9.87, 0.57, 7.63], [8.61, 3.22, 9.76], [8.86, 5.6, 9.12], [7.29, 7.81, 9.88], [5.82, 10.56, 0.37], [8.87, 3.68, 1.61], [10.43, 1.76, 4.4], [9.51, 9.77, 4.53], [4.49, 6.79, 2.69]], "Ta": [[9.24, 0.51, 3.55], [1.47, 1.54, 4.11], [4.42, 0.35, 4.73], [5.33, 1.95, 7.94], [7.14, 2.99, 5.52], [8.51, 2.04, 0.43], [5.27, 5.81, 6.85], [7.6, 8.19, 8.12], [0.3, 8.76, 9.55], [1.5, 6.45, 6.63], [8.7, 5.06, 2.79], [1.75, 4.86, 3.36], [6.15, 9.72, 2.04], [7.41, 4.22, 8.74], [1.18, 9.26, 4.05], [0.82, 0.38, 7.32], [10.66, 5.54, 9.41], [4.07, 10.23, 10.52], [0.21, 6.86, 1.37], [0.92, 0.93, 0.94], [4.69, 4.6, 10.47], [5.19, 5.26, 3.79], [1.84, 2.8, 8.83], [8.62, 5.63, 6.02]]}}, "density": {"method": "The volume that VASP's r²SCAN+rVV10 gave after the learned potential's quench.", "known_error": "It was 4% from the measured density (root mean square) in 45 oxide glasses and dense films.", "g_per_cm3": 7.45}, "thermal_conductivity": {"method": "Calculated by the harmonic theory of Allen and Feldman, in r²SCAN+rVV10 without spin, by our plane-wave PAW DFT code. That relaxed the cell's atoms again at its volume, to 0.003 eV/Å, and found its force constants by perturbation theory, at 500 eV and Γ. They were interpolated to 4×4×4 wavevectors, with the long-ranged forces of the Born charges. A mode's diffusivity sums its couplings to the others by the heat flux, and we gave that sum's delta function a Gaussian's standard deviation of 1.2 meV, which is four spacings of the lower half of the modes. The modes have Bose–Einstein statistics, and the structure is frozen at every temperature. Anharmonicity, the long free paths of sound waves, any electrons' heat and a film's interfaces are left out.", "known_error": "It usually reads low, and it failed its check on films. For about 55 bulk oxide glasses at room temperature, it gave a median 0.8 of the measured value, and 0.65 to 1.1 for eight in ten. About a quarter of those were measured as diffusivities, which we multiplied by our own heat capacities. For 19 oxide and nitride films the median was 0.8 too, but that range was 0.5 to 1.6, and it predicted the changes between one laboratory's films no better than assuming none. In–Zn and In–Ga–Zn oxides read 0.45 to 0.75, and no oxide of Hf or Zr could be checked. Other temperatures are nearly unchecked, and the cold values can be much lower still, as Si₃N₄'s was at 100 K.", "at_300_k_w_per_m_k": 0.784, "along_x_y_and_z_at_300_k_w_per_m_k": [0.776, 0.806, 0.771], "by_temperature_w_per_m_k": {"100 K": 0.384, "150 K": 0.531, "200 K": 0.64, "250 K": 0.722, "300 K": 0.784, "400 K": 0.867, "500 K": 0.915, "600 K": 0.945}}, "dielectric_response": {"method": "Perturbation theory in r²SCAN+rVV10 by our DFT code, on a shifted 2×2×2 mesh, with the ions' part from the harmonic modes at Γ. One soft mode can dominate that part in a cell.", "known_error": "These weren't themselves checked against measurements. In 356 oxide cells both constants were a median 2% above those of a method in VASP, whose static constant erred by about 25% against measured oxides. That one was 1.6 to 1.8 times too high for five of nine films with much La or Zr, and only 0.4 to 0.6 of the four highest measured constants, those of Nb₂O₅, SrTa₂O₆, LaLuO₃ and a bismuth borate.", "electronic_dielectric_constant": 4.31, "static_dielectric_constant": 20.2, "mean_born_charges_e": {"Al": 3.45, "O": -2.39, "Ta": 6.01}}, "run_times": ["r²SCAN+rVV10 relaxation, perturbation theory with a field and Allen–Feldman sums in our DFT code (104 atoms): 604 s on 16 vCPUs (AMD EPYC)."]}